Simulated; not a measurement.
{"property": "capture of carriers at a defect's level", "host": "bixbyite In₂O₃", "formula": "In2O3", "space_group": "Ia-3", "defect": "Ti on a site of In next to an interstitial O", "symbol": "Ti_In–O_i", "level": "(0/-1)", "lies_on": "site 2 of In's 2 kinds (6 O at a mean 2.19 Å in the crystal)", "series": ["Capture at the levels of Ti_In–O_i in bixbyite In₂O₃", "Capture at the (0/-1) level of Ti_In in bixbyite In₂O₃, alone and with a neighbouring defect", "Capture at the (0/-1) level of O_i in bixbyite In₂O₃, alone and with a neighbouring defect"], "method": "Every value is calculated by DFT, and not measured, in our plane-wave PAW DFT code. Each is under its method's name: the screened hybrid HSE06; DD-r²SCAN, which is r²SCAN with a share of 1/ε∞ = 0.232 of unscreened exact exchange; the middle-range hybrid HISS; or plain r²SCAN, whose gap is too narrow. The cell has 160 sites, on r²SCAN's lattice, with one mean-value k-point and smooth cutoffs centred on 510 eV (HSE06 and HISS) and 540 eV (DD-r²SCAN and r²SCAN). Each charge's start came from a search of many sites, shapes and spins in r²SCAN and HSE06, on an earlier build. HSE06 relaxed those starts. To find two states that a downhill path joins, one charge's structure is then given the other charge and relaxed. Each method relaxed both states at those spins, and followed each along the line through the minima, with closed shells kept unpolarised. Lower electronic states were searched for at both minima's structures, and not at the other points. The points take a looser SCF tolerance than the default, which moved a test's energy by under 0.2 meV. Where the carrier leaves its orbital on the defect, the difference of the two curves is extended as a straight line. Levels have Kumagai and Oba's correction (Phys. Rev. B 89, 195205), and count from that method's own band edges. The ions beyond the cell are added, as a second vibration that a point charge displaces, to the relaxation energies, Huang–Rhys factors, light, barriers and cross-sections. Cross-sections follow Alkauskas, Yan and Van de Walle (Phys. Rev. B 90, 075202), on each method's anharmonic curves. All take HSE06's electron–phonon coupling with the bands within 26 meV of the edge, uncorrected for the cell's charge, and a point charge's Sommerfeld factor at HSE06's harmonic mean mass. That analysis is by our own code. There is no spin–orbit coupling, dispersion term, vibrational entropy or narrowing of the gap by vibrations.", "lab_check": {"result": "This kind missed most of the marks that were set before it was compared with measurements. Only its levels passed. The figures are HSE06's, mostly for Si, Ge and GaN, and no gate oxide or silicon nitride was checked.", "levels": "Passed in HSE06 and DD-r²SCAN, and missed in the other two. 55 of 57 were found, and missed by 0.13 eV on average (10% of the gap), and by up to 0.67. DD-r²SCAN's missed by 0.13, HISS's by 0.18 and r²SCAN's by 0.28. Differences within a host missed by 0.14 eV, which is 90% of their mean size, though those over 0.2 eV had the right sign in 93% of pairs. The only three in oxides (Ga₂O₃ and ZnO) were all about 0.4 eV too shallow (34 to 71% of their depth). HSE06's gaps of GaN and AlN are 8% too narrow, and the other hybrids' 5 to 16% too wide. Oxides' gaps may be further off.", "relaxation_energies": "Missed. 20 were too large by 0.17 eV on average (53% of the measured mean), as an offset and not a factor, and the other hybrids' were larger still. In GaN about 0.07 eV of that comes from how the measured ones are defined. Changes within a host were good to 28%, and those over 0.1 eV had the right sign in 96% of pairs. Ten phonon energies were 37% too low, largely as they leave out the ions beyond the cell.", "light": "Missed. All 16 energies were too low, by 0.45 eV on average (17%; DD-r²SCAN's missed by 12% and HISS's by 11%) and by up to 1.3 in ZnO, though changes over 0.2 eV within a host all had the right sign. Ten widths in GaN were within 11% on average, but their order was unreliable.", "cross_sections": "Missed badly. 30 of 44 got a value. The 16 that release under three times their relaxation energy were off by a median factor of 10, and by up to 10⁵. The other 14 were off by a median factor of about 6,000, and by up to 10¹⁰ or more, nearly all too low, as were all 7 at attractive centres.", "barriers": "Missed. The cross-sections' own had a value for only 11, which missed by 0.02 eV on average, or as much as their size. Of the 16 classical barriers on the curves, 8 were under 0.1 eV, and the rest were 0.12 to 2.3 eV. So a high barrier or a small cross-section here doesn't show that the real capture is slow."}, "known_error": "A random sample, of 69 levels of 25 defects, was repeated in HSE06 in a cell about twice as large, at one k-point. In gaps over 2 eV the levels moved by 0.3% of the gap on average, the relaxation energies by 1.5% of their mean and the barriers by 5% of theirs. In narrower gaps those were 1.3%, 7% and 27%, the last mostly in a few cases. Cross-sections typically moved under twofold, but at worst by over 10⁵ (in Ge). By the later, fuller set of those repeats, about one in nine distances between the minima, and one in seven Huang–Rhys factors, moved by 10% or more. Searching 26 crossings in all coordinates changed their barriers by about 20% of their mean, and lowered 5 by over 0.1 eV. In a small cell, VASP's HSE06 repeated 172 sums of the two relaxation energies to 0.3% of their mean in the wider gaps, and to 0.5% in the narrower. In one more it ended in another electronic state, and was 55% higher. A barrier that rests on an extended curve is rough. Searching 61 defects again, with three times the random moves, found a lower state at 7 of their 183 stable charges (4%).", "definitions": "Q is the mass-weighted distance along the straight line from the higher charge's minimum (x = 0) to the lower's (x = 1). A charge's relaxation energy is its energy at the other's structure above its own minimum. Its phonon energy is from the cell's curvature along Q about that minimum, and its Huang–Rhys factor counts the phonons in its relaxation. A barrier on the curves is the least classical energy at which the two states meet, with the carrier at its band's edge. Tunnelling or a crossing off the line can make a real activation energy far lower, and a repulsive centre's field adds to it. Marcus's is (released − λ)²/4λ, for the mean relaxation energy λ, where the two are within twofold. A capture is inverted if it releases more than the final charge's relaxation energy. Light's energies are vertical ones, between the level and that band's edge. They're given where they lie in the gap and both charges keep the carrier on the defect, and don't show that it glows. A width is at half height, for a Gaussian. It takes one vibration along the line for all those in the cell, and so is narrower than they would give wherever soft and stiff ones both take part. A cross-section is for direct capture by many phonons alone, into one final structure, and is the coefficient over √(3kT/m), with the density-of-states mass. It leaves out capture through excited or hydrogen-like states, other vibrations, Auger capture and light, so a real one can be far larger. The carrier is taken to be in its band, though many oxides trap holes by themselves. A host's atom between the sites, with an empty site beside it, has sometimes just swung aside by about 1 Å, with its bonds whole. A small v is a vacancy.", "notes_with_values_in_HSE06_unless_they_name_another_method": ["In this host HSE06 traps a hole with no defect, about 0.12 eV from its band's edge. So a defect binds one only by as much as its level is deeper than that.", "Some of these results are doubtful; see the notes after them."], "band_gap_eV": {"HSE06": 2.6, "DD-r²SCAN": 3.52, "HISS": 3.55, "r²SCAN": 1.67}, "level_above_valence_band_eV": {"HSE06": 1.79, "DD-r²SCAN": 2.24, "HISS": 2.11, "r²SCAN": 1.2}, "distance_between_the_minima_u½Å": {"HSE06": 3.6, "DD-r²SCAN": 3.66, "HISS": 3.8, "r²SCAN": 3.27}, "longest_move_of_an_atom_Å": {"HSE06": 0.44, "DD-r²SCAN": 0.44, "HISS": 0.45, "r²SCAN": 0.41}, "part_of_each_relaxation_energy_from_ions_beyond_the_cell_eV": 0.22, "states": [{"charge": 0, "net_spin_μB": 1, "structure_in_HSE06": "One Ti lies on a 6-fold site of In, with 7 O at 1.85 to 2.23 Å. One O lies between the sites, with 1 Ti at 1.85 Å, 4 O at 2.04 to 2.61 Å and 2 In at 2.15 to 2.64 Å. Those two atoms are 1.85 Å apart. Of the host's other atoms, these have drawn apart: O–In from 2.21 to 2.99 Å.", "relaxation_energy_eV": {"HSE06": 1.34, "DD-r²SCAN": 1.45, "HISS": 1.59, "r²SCAN": 0.98}, "phonon_energy_meV": {"HSE06": 34, "DD-r²SCAN": 34, "HISS": 35, "r²SCAN": 32}, "Huang_Rhys_factor": {"HSE06": 36.0, "DD-r²SCAN": 39.0, "HISS": 42.0, "r²SCAN": 27.0}}, {"charge": -1, "net_spin_μB": 0, "structure_in_HSE06": "One Ti lies 0.41 Å from a 6-fold site of In, with 6 O at 1.77 to 2.31 Å. One O lies between the sites, with 1 Ti at 1.77 Å, 2 In at 2.14 to 2.22 Å and 5 O at 2.40 to 2.75 Å. Those two atoms are 1.77 Å apart. Of the host's other atoms, these have drawn apart: O–In from 2.21 to 2.95 Å.", "relaxation_energy_eV": {"HSE06": 1.86, "DD-r²SCAN": 1.99, "HISS": 2.16, "r²SCAN": 1.46}, "phonon_energy_meV": {"HSE06": 33, "DD-r²SCAN": 34, "HISS": 34, "r²SCAN": 33}, "Huang_Rhys_factor": {"HSE06": 53.0, "DD-r²SCAN": 56.0, "HISS": 60.0, "r²SCAN": 41.0}}], "electron_capture": {"reaction": "Ti_In–O_i(0) + e⁻ → Ti_In–O_i(-1)", "centre": "neutral", "energy_released_eV": {"HSE06": 0.81, "DD-r²SCAN": 1.28, "HISS": 1.44, "r²SCAN": 0.47}, "barrier_on_the_curves_eV": {"DD-r²SCAN": 0.06, "HISS": 0.06}, "Marcus's_barrier_eV": {"HSE06": 0.1, "DD-r²SCAN": 0.03, "HISS": 0.03, "r²SCAN": 0.12}, "absorbed_light_that_frees_the_carrier_eV": {"HSE06": 2.16, "DD-r²SCAN": 2.74, "HISS": 3.02, "r²SCAN": 1.45}, "direct_multiphonon_cross_section_at_300_K_cm²": {"HSE06": 2.3e-18, "DD-r²SCAN": 5.5e-17, "HISS": 6.7e-17, "r²SCAN": 6.1e-19}, "its_range_among_the_hybrids_in_decades": 1.5, "in_HSE06": {"coupling_eV_per_u½Å": 0.007, "coupling_taken_at": "Ti_In–O_i(-1)", "Sommerfeld_factor_at_300_K": 1.0, "coefficient_at_300_K_cm³_per_s": 5.8e-11, "cross_section_cm²": {"150 K": 2e-19, "450 K": 7e-18}, "its_activation_energy_near_300_K_eV": 0.08}}, "hole_capture": {"reaction": "Ti_In–O_i(-1) + h⁺ → Ti_In–O_i(0)", "centre": "attractive", "energy_released_eV": {"HSE06": 1.79, "DD-r²SCAN": 2.24, "HISS": 2.11, "r²SCAN": 1.2}, "barrier_rests_on_an_extended_curve_in": "HSE06, DD-r²SCAN, HISS and r²SCAN", "barrier_on_the_curves_eV": {"HSE06": 0.08, "DD-r²SCAN": "0.1 to 0.2, by where the extension begins", "HISS": 0.09, "r²SCAN": 0.03}, "Marcus's_barrier_eV": {"HSE06": 0.01, "DD-r²SCAN": 0.04, "HISS": 0.01, "r²SCAN": 0.0}, "emitted_light_eV": {"HSE06": 0.45, "DD-r²SCAN": 0.78, "HISS": 0.52, "r²SCAN": 0.21}, "its_width_at_0_K_eV": {"DD-r²SCAN": 0.42}, "doubts_on_the_cross_section": "With the coupling at Ti_In–O_i(-1) instead, HSE06 gives 1.1e-14 cm². A value over 8.5e-15 cm² passes what s-wave scattering allows at 300 K, so it only shows that the capture is very fast.", "direct_multiphonon_cross_section_at_300_K_cm²": {"HSE06": 1.4e-13, "HISS": 1.1e-13, "r²SCAN": 5.7e-13}, "its_range_among_the_hybrids_in_decades": 0.1, "in_HSE06": {"coupling_eV_per_u½Å": 0.019, "coupling_taken_at": "Ti_In–O_i(0)", "Sommerfeld_factor_at_300_K": 33.0, "coefficient_at_300_K_cm³_per_s": 7.5e-07, "cross_section_cm²": {"150 K": 1.8e-13, "450 K": 1.4e-13}, "its_activation_energy_near_300_K_eV": 0.0}}, "agreement_between_methods": {"the_level_lies": {"in the gap's upper half": "HSE06, DD-r²SCAN, HISS and r²SCAN"}, "the_lower_barrier_on_the_curves_is": {"the hole's": "HSE06 and r²SCAN", "neither, within 0.05 eV or both too high": "HISS"}, "the_electron's_capture_is": {"not inverted": "HSE06, DD-r²SCAN, HISS and r²SCAN"}, "the_hole's_capture_is": {"inverted": "HSE06, DD-r²SCAN, HISS and r²SCAN"}, "range_of_λ_among_the_hybrids_as_percent_of_its_mean": 16}, "atoms_in_HSE06": {"orbital_that_takes_the_carrier": "By Löwdin's projections at x = 0.5 and one k-point, which can make like atoms differ, it has 40% on O2 (mostly p), 40% on O1 (mostly p) and 6% on O4 (mostly p), and 1% on the half of the atoms that is furthest from the defect.", "bonds_and_near_distances_that_change_most_Å_from_0_to_-1": ["O7–Ti1 2.232 → 2.739", "In2–O1 2.635 → 2.222", "O1–O2 2.04 → 2.45", "O5–Ti1 2.126 → 2.309", "In3–O7 2.194 → 2.099", "O2–Ti1 1.948 → 1.864", "Ti1–O1 1.848 → 1.769"], "columns": "atom | place at x = 0, in Å from the defect's middle | move to x = 1, in Å | moments at x = 0 and 1, in μB | Bader charges likewise", "nearest_atoms": ["Ti1 | -0.72 0.12 -0.57 | 0.20 -0.07 0.20 | -0.03 0.00 | 2.42 2.38", "O1 | 0.72 -0.12 0.57 | 0.09 -0.42 0.08 | 0.51 0.00 | -0.92 -1.18", "O2 | -0.36 1.61 0.63 | 0.02 0.01 -0.01 | 0.43 0.00 | -1.02 -1.26", "O3 | -1.78 -0.83 0.83 | 0.01 -0.01 0.06 | 0.00 0.00 | -1.30 -1.31", "O4 | 0.45 -1.38 -1.45 | 0.07 -0.07 -0.10 | 0.03 0.00 | -1.28 -1.31", "O5 | -2.12 -0.93 -1.78 | 0.01 0.02 0.04 | 0.00 0.00 | -1.32 -1.33", "O6 | 0.53 1.31 -1.82 | 0.01 -0.03 0.04 | 0.00 0.00 | -1.32 -1.33", "In1 | 1.82 0.46 2.33 | -0.03 -0.03 -0.04 | 0.00 0.00 | 1.99 1.99", "O7 | -2.12 1.68 -1.35 | -0.13 0.19 -0.12 | 0.01 0.00 | -1.30 -1.30", "O8 | 3.01 -1.02 1.38 | 0.11 0.04 0.07 | 0.01 0.00 | -1.30 -1.30", "In2 | 2.05 -2.25 -0.23 | -0.03 0.04 0.05 | 0.01 0.00 | 1.99 2.01", "In3 | -0.83 2.72 -2.79 | -0.01 -0.01 0.01 | 0.00 0.00 | 1.98 1.98"]}, "curves_in_HSE06": {"columns": "x | Q in u½Å | the cell's energy in eV above its own minimum, of Ti_In–O_i(0) | of Ti_In–O_i(-1). Brackets mark a point that the curve leaves out, as one charge's electrons are changing their state there or before it, and a dash one that wasn't obtained.", "points": ["-1.00 | -3.61 | (1.783) | –", "-0.76 | -2.75 | 1.429 | –", "-0.54 | -1.93 | 0.636 | (2.954)", "-0.31 | -1.10 | 0.187 | (2.510)", "0.00 | 0.00 | 0.000 | 1.640", "0.25 | 0.90 | 0.099 | 0.922", "0.50 | 1.80 | 0.356 | 0.408", "0.75 | 2.70 | 0.717 | 0.103", "1.00 | 3.60 | 1.121 | 0.000", "1.29 | 4.65 | (1.574) | 0.150", "1.58 | 5.69 | (2.133) | 0.624", "1.85 | 6.66 | – | 1.433", "2.11 | 7.60 | – | 2.639"]}, "host_crystal": {"primitive_cell_Å": ["5.0785 5.0785 5.0785", "5.0785 -5.0785 -5.0785", "-5.0785 5.0785 -5.0785"], "supercell_matrix": [[-1, 1, 0], [-1, -1, -2], [-1, -2, -1]], "nearest_image_Å": 14.4, "means_over_directions_in_r²SCAN": {"optical_permittivity": 4.31, "static_permittivity": 10.5, "mean_longitudinal_optical_phonon_meV": 70}, "masses_of_one_band_and_valley_in_HSE06": {"electron": {"density_of_states": 0.22, "harmonic_mean": 0.22}, "hole": {"density_of_states": 5.0, "harmonic_mean": 4.4}}}, "notes_on_the_results": {"notes_with_values_in_HSE06_unless_they_name_another_method": ["Ti_In–O_i(0) is never the lowest charge (a negative U), by at least 0.39 eV: +1 and -1 are equal at 2.18 eV from the valence band's edge.", "At the other charge's structure Ti_In–O_i(-1) has a lower electronic state than the one whose values are given: by 0.07 eV in HSE06 (net spin 0 μB) and 0.05 eV in r²SCAN (net spin 0 μB)."]}, "run_times": ["HSE06 relaxation and search for lower electronic states in our DFT code, 3 runs (161 atoms): 27 to 33 s each on one H100.", "HSE06 in our DFT code: both charges' relaxations, the points of both curves, and the searches for lower electronic states (161 atoms): 281 s on one H100.", "HSE06 relaxation of the perfect supercell, and band edges in the primitive cell, in our DFT code (160 atoms): 18 s on one H200.", "HSE06 electron–phonon couplings with the band edges in our DFT code (161 atoms): 219 s on one H100.", "DD-r²SCAN in our DFT code: both charges' relaxations, the points of both curves, and the searches for lower electronic states (161 atoms): 306 s on one H100.", "DD-r²SCAN relaxation of the perfect supercell, and band edges in the primitive cell, in our DFT code (160 atoms): 17 s on one H100.", "HISS in our DFT code: both charges' relaxations, the points of both curves, and the searches for lower electronic states (161 atoms): 257 s on one H100.", "HISS relaxation of the perfect supercell, and band edges in the primitive cell, in our DFT code (160 atoms): 38 s on one H200.", "r²SCAN in our DFT code: both charges' relaxations, the points of both curves, and the searches for lower electronic states (161 atoms): 1,369 s on 32 vCPUs (AMD EPYC 9755).", "r²SCAN relaxation of the perfect supercell, and band edges in the primitive cell, in our DFT code (160 atoms): 28 s on 32 vCPUs (AMD EPYC)."]}